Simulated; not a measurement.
{"subject": "A step of wet etching: the Ge–Ge bond of Ge(OGeH₃)(GeH₃)₂–GeH₃, attacked in water by F⁻, with 3 further water molecules", "context": "The cluster is a free molecule that stands for one site of germanium under its native oxide, with no lattice to hold it. The etchant is met in ammonium fluoride and buffered HF. Clusters and etchants are crossed systematically, so this needn't be a workable etch, and one step's rate isn't a film's etch rate.", "cluster_smiles": "[GeH3][O][Ge:1]([GeH3])([GeH3])[GeH3:2]", "etchant_smiles": "[F-:3]", "numbered_atoms": "1 is the centre, 2 leaves it, and 3 or an atom like it attacks. Protons on N, O, S and halogens are free to move, so the names are of the starting forms.", "total_charge": -1, "method": {"search": "A learned potential (OrbMol-v2), with a correction for the solvent that we fitted to DFT, searched at random for the complexes, intermediates and saddles, with protons passing directly or by way of the other molecules. It kept only paths on which the named etchant breaks the named bond, though a water may bind the centre too, and which leave the cluster's other bonds whole. So an attack by another of the molecules, on another bond or on a capping group may be faster. Most of that search ran on a quicker network that we taught to copy the potential, which then refined the lowest. All structures are closed shells, so no path by way of radicals, or of the solid's own electrons and holes, was searched.", "structures_and_vibrations": "B3LYP-D4 in PySCF, in a C-PCM continuum of water with SMD's radii (but at least 2 Å for metals), then converged the lowest candidates, followed each saddle downhill to both its ends by relaxations in short steps, and gave the vibrations, by differences of its forces. Its basis is def2-SVP on H to F, and def2-TZVP on heavier atoms without the main groups' f functions, with diffuse functions on N, chalcogens and halogens. Every structure, vibration and energy here is from DFT or beyond. ", "energies": "Final energies are single points by PySCF, in the def2-TZVPD basis with density fitting, in SMD's continuum of water at 25 °C, with SMD18's radii for Br and I and at least 2 Å for each metal. Elements past Kr have def2's scalar-relativistic core potentials, and there is no other relativity, no spin–orbit coupling and no counterpoise correction. The second continuum is C-PCM, with 1.2 times the van der Waals radii (1.32 Å for H, and at least 2.4 Å for metals) and no surface tensions. The values in a vacuum are on the same structures. There most ions with two or more negative charges don't bind their last electrons, which only the basis holds in.", "charges_and_bond_orders": "Charges, Wiberg's bond orders (both in intrinsic atomic orbitals) and frontier levels are ωB97M-V's in SMD. Atoms are numbered by their lines in that point's own structure, and angles are in degrees.", "free_energies": "A free energy adds to each method's energy the zero-point and thermal terms of a rigid rotor and harmonic oscillator, with Grimme's free-rotor entropy for soft modes, at 1 mol/L. Each state is the lowest arrangement that was found for it, with no symmetry number or entropy of conformers, so values are for one bond. Changes of conformer and of hydrogen bonds, the moves of protons away from an intermediate's centre or within the reactants' and products' complexes, and a metal's uptake of water are all taken to be fast.", "barriers_and_rates": "The barrier is the largest rise in free energy along the path, from the separate reactants, their complex, or any intermediate that is reached before that rise's top. B3LYP-D4, with estimated thermal terms, judges which minima off the path are so reached. But where such a minimum seemed deep enough to raise the barrier, and its way in lay within about 30 kJ/mol of that top, ωB97M-V at 25 °C settles it for all methods. Every method's barrier is along the path that is lowest by ωB97M-V, which needn't be its own lowest. Rates are Eyring's, with no tunnelling or recrossing. The continuum is that of pure water at 25 °C at every temperature, which is a rough stand-in for a hot or concentrated bath, and its own entropy is counted in the energy. Bringing molecules together costs a gas's entropy here, so a barrier from the separate reactants probably grows too fast with temperature, by roughly 15 kJ/mol in 100 K, and these rates give no reliable activation energy."}, "known_errors": "These calculations missed their check against measurements, in every method. On 31 measured rates of molecules in water, ωB97M-V's barriers are 13 kJ/mol (17%) off on average, which is over a hundredfold in rate. It orders 49 of 53 clearly different pairs of molecules' rates rightly, but its differences are about as far off as the measured ones are large. Against 19 etch rates of Si, Ge and their compounds, each taken as one site's barrier, it's 27 kJ/mol (30%) off, and orders only 16 of 21 clear pairs rightly, so it doesn't predict selectivities. Its 22 activation energies are 30 kJ/mol (51%) too low on average. No molecule tested an oxidation, fluoride's attack on Si, or any bond of Si or Ge but Si–O, and nothing tested HfO₂, ZrO₂, a low-k film or any III–V compound but AlN. For bonds of Ge, ωB97M-V rightly makes SiGe slower than Si in TMAH, but with a barrier 40 kJ/mol (46%) too high. That of Ge in H₂O₂ is 57 (83%) too high, which wrongly makes it slower than Si there, though it really etches far faster. In our own tests, three new searches in place of the one, with an earlier and less thorough way of following them up, moved 102 barriers by 4 kJ/mol (6%) on average, 13 of them by over 10, and by at most 26. Converging and vibrating the structures again in a triple-zeta basis on every atom moved 21 smaller cases' barriers by 1.2 kJ/mol (1.4%) on average, and by at most 4. The forces leave out the grid's response. Adding it, on a finer grid, moved 34 structures' free energies by 0.3 kJ/mol on average (0.4% of a typical barrier), and by at most 3.", "separate_reactants": {"about": "The zero of every level is the cluster alone at 1 mol/L, and the etchant together with its waters at 1 mol/L, each in the continuum.", "cluster": {"centre": "Ge3", "centre's_charge": 0.45, "centre's_neighbours": [{"atoms": "Ge3–Ge6", "group": "GeH₃, which leaves", "length_ang": 2.45, "bond_order": 0.95, "charge": 0.25}, {"atoms": "Ge3–O2", "group": "O(Ge)", "length_ang": 1.835, "bond_order": 0.74, "charge": -0.94, "hydrogen_bonds_accepted": 0, "angle_from_the_leaving_atom": 108}, {"atoms": "Ge3–Ge4", "group": "GeH₃", "length_ang": 2.442, "bond_order": 0.96, "charge": 0.28, "angle_from_the_leaving_atom": 113}, {"atoms": "Ge3–Ge5", "group": "GeH₃", "length_ang": 2.449, "bond_order": 0.95, "charge": 0.25, "angle_from_the_leaving_atom": 112}], "highest_filled_eV": -8.904, "lowest_empty_eV": 1.01}, "etchant_with_its_waters": {"molecules": "F⁻ + 3 H₂O", "highest_filled_eV": -11.043, "imaginary_modes_counted_as_real_per_cm": ["44i"]}}, "mechanism": "direct: no adduct of the new group was found to lie on the path", "lowest_path_found": [{"point": "the reactants' complex", "molecules": "Ge₅H₁₂O + F⁻ + 3 H₂O", "free_energy_at_25_C_kJ_per_mol": {"ωB97M-V": 29.2, "PBE0-D3(BJ)": 28.8, "r²SCAN-D4": 26.9, "LC-ωPBE-D3(BJ)": 31.1, "ωB97M-V in C-PCM": 38.2}, "energy_without_thermal_terms_by_ωB97M-V_kJ_per_mol": -39.9, "centre": "Ge3", "centre's_charge": 0.43, "centre's_neighbours": [{"atoms": "Ge3–Ge6", "group": "GeH₃, which leaves", "length_ang": 2.442, "bond_order": 0.96, "charge": 0.28}, {"atoms": "Ge3–O2", "group": "O(Ge)", "length_ang": 1.847, "bond_order": 0.71, "charge": -0.88, "hydrogen_bonds_accepted": 2, "angle_from_the_leaving_atom": 105}, {"atoms": "Ge3–Ge4", "group": "GeH₃", "length_ang": 2.448, "bond_order": 0.95, "charge": 0.26, "angle_from_the_leaving_atom": 112}, {"atoms": "Ge3–Ge5", "group": "GeH₃", "length_ang": 2.448, "bond_order": 0.95, "charge": 0.26, "angle_from_the_leaving_atom": 112}]}, {"point": "held point 1", "what": "No lower saddle was found for this part, in which Ge3–F7 forms and Ge3–Ge6 breaks. In its place this is the structure relaxed with Ge3–Ge6 held apart, from which DFT falls to the bonded side when it's let go.", "force_left_on_that_bond_eV_per_ang": 0.13, "free_energy_at_25_C_kJ_per_mol": {"ωB97M-V": 112.9, "PBE0-D3(BJ)": 126.4, "r²SCAN-D4": 118.8, "LC-ωPBE-D3(BJ)": 140.0, "ωB97M-V in C-PCM": 119.3}, "energy_without_thermal_terms_by_ωB97M-V_kJ_per_mol": 45.8, "centre": "Ge3", "centre's_charge": 0.91, "centre's_neighbours": [{"atoms": "Ge3–Ge6", "group": "GeH₃, which leaves", "length_ang": 3.996, "bond_order": 0.05, "charge": -0.42}, {"atoms": "Ge3–O2", "group": "O(Ge)", "length_ang": 1.818, "bond_order": 0.76, "charge": -0.88, "hydrogen_bonds_accepted": 2, "angle_from_the_leaving_atom": 91}, {"atoms": "Ge3–Ge4", "group": "GeH₃", "length_ang": 2.446, "bond_order": 0.94, "charge": 0.28, "angle_from_the_leaving_atom": 70}, {"atoms": "Ge3–Ge5", "group": "GeH₃", "length_ang": 2.452, "bond_order": 0.93, "charge": 0.28, "angle_from_the_leaving_atom": 76}, {"atoms": "Ge3–F7", "group": "F", "length_ang": 1.848, "bond_order": 0.54, "charge": -0.59, "hydrogen_bonds_accepted": 1, "angle_from_the_leaving_atom": 170}]}, {"point": "intermediate 1", "what": "an intermediate with the bond broken and a new group on the centre", "molecules": "Ge₄H₉OF + GeH₃⁻ + 3 H₂O", "free_energy_at_25_C_kJ_per_mol": {"ωB97M-V": 108.9, "PBE0-D3(BJ)": 119.6, "r²SCAN-D4": 112.2, "LC-ωPBE-D3(BJ)": 133.7, "ωB97M-V in C-PCM": 107.9}, "energy_without_thermal_terms_by_ωB97M-V_kJ_per_mol": 41.3, "centre": "Ge3", "centre's_charge": 0.94, "centre's_neighbours": [{"atoms": "Ge3–Ge6", "group": "GeH₃, which leaves", "length_ang": 4.065, "bond_order": 0, "charge": -0.41}, {"atoms": "Ge3–O2", "group": "O(Ge)", "length_ang": 1.817, "bond_order": 0.75, "charge": -0.89, "hydrogen_bonds_accepted": 2, "angle_from_the_leaving_atom": 99}, {"atoms": "Ge3–Ge4", "group": "GeH₃", "length_ang": 2.449, "bond_order": 0.94, "charge": 0.28, "angle_from_the_leaving_atom": 72}, {"atoms": "Ge3–Ge5", "group": "GeH₃", "length_ang": 2.454, "bond_order": 0.93, "charge": 0.27, "angle_from_the_leaving_atom": 68}, {"atoms": "Ge3–F7", "group": "F", "length_ang": 1.828, "bond_order": 0.57, "charge": -0.61, "hydrogen_bonds_accepted": 0, "angle_from_the_leaving_atom": 161}], "imaginary_modes_counted_as_real_per_cm": ["29i"]}, {"point": "saddle 1", "what": "Between the two ends of its descents, Ge3–O9 forms and H26 moves from O9 to Ge6.", "unstable_mode_per_cm": "1404i", "that_mode_mostly_changes": ["O9–H26", "Ge6–H26"], "free_energy_at_25_C_kJ_per_mol": {"ωB97M-V": 133.7, "PBE0-D3(BJ)": 143.4, "r²SCAN-D4": 121.5, "LC-ωPBE-D3(BJ)": 152.3, "ωB97M-V in C-PCM": 123.8}, "energy_without_thermal_terms_by_ωB97M-V_kJ_per_mol": 72.0, "centre": "Ge3", "centre's_charge": 0.91, "centre's_neighbours": [{"atoms": "Ge3–Ge6", "group": "GeH₃, which leaves", "length_ang": 4.379, "bond_order": 0, "charge": -0.09}, {"atoms": "Ge3–O2", "group": "O(Ge)", "length_ang": 1.831, "bond_order": 0.72, "charge": -0.9, "hydrogen_bonds_accepted": 1, "angle_from_the_leaving_atom": 75}, {"atoms": "Ge3–Ge4", "group": "GeH₃", "length_ang": 2.441, "bond_order": 0.93, "charge": 0.26, "angle_from_the_leaving_atom": 131}, {"atoms": "Ge3–Ge5", "group": "GeH₃", "length_ang": 2.445, "bond_order": 0.93, "charge": 0.26, "angle_from_the_leaving_atom": 66}, {"atoms": "Ge3–F7", "group": "F", "length_ang": 2.011, "bond_order": 0.35, "charge": -0.66, "hydrogen_bonds_accepted": 1, "angle_from_the_leaving_atom": 136}, {"atoms": "Ge3–O9", "group": "OH₂", "length_ang": 2.072, "bond_order": 0.41, "charge": -0.8, "hydrogen_bonds_accepted": 0, "angle_from_the_leaving_atom": 40}], "other_changing_bonds": [{"atoms": "Ge6–H26", "length_ang": 1.832, "bond_order": 0.57}, {"atoms": "O9–H26", "length_ang": 1.273, "bond_order": 0.37}]}, {"point": "the products' complex", "molecules": "Ge₄H₁₀O₂F⁻ + GeH₄ + 2 H₂O", "free_energy_at_25_C_kJ_per_mol": {"ωB97M-V": 46.2, "PBE0-D3(BJ)": 69.1, "r²SCAN-D4": 50.0, "LC-ωPBE-D3(BJ)": 56.4, "ωB97M-V in C-PCM": 34.4}, "energy_without_thermal_terms_by_ωB97M-V_kJ_per_mol": -23.1, "centre": "Ge3", "centre's_charge": 0.96, "centre's_neighbours": [{"atoms": "Ge3–Ge6", "group": "GeH₄, which leaves", "length_ang": 4.229, "bond_order": 0, "charge": 0.39}, {"atoms": "Ge3–O2", "group": "O(Ge)", "length_ang": 1.922, "bond_order": 0.56, "charge": -0.94, "hydrogen_bonds_accepted": 1}, {"atoms": "Ge3–Ge4", "group": "GeH₃", "length_ang": 2.444, "bond_order": 0.92, "charge": 0.23}, {"atoms": "Ge3–Ge5", "group": "GeH₃", "length_ang": 2.439, "bond_order": 0.92, "charge": 0.23}, {"atoms": "Ge3–F7", "group": "F", "length_ang": 2.078, "bond_order": 0.31, "charge": -0.73, "hydrogen_bonds_accepted": 0}, {"atoms": "Ge3–O9", "group": "OH", "length_ang": 1.854, "bond_order": 0.67, "charge": -0.85, "hydrogen_bonds_accepted": 1}]}], "barrier": {"at_25_C_kJ_per_mol": {"ωB97M-V": 133.7, "PBE0-D3(BJ)": 143.4, "r²SCAN-D4": 121.5, "LC-ωPBE-D3(BJ)": 152.3, "ωB97M-V in C-PCM": 123.8}, "range_over_the_methods_kJ_per_mol": 30.8, "that_range_as_percent_of_ωB97M-V's_barrier": 23, "by_ωB97M-V_it_runs": "from the separate reactants to saddle 1", "its_parts_by_ωB97M-V_kJ_per_mol": {"energy_in_a_vacuum": -20.0, "the_continuum": 92.0, "zero_point_energy": -3.4, "thermal_enthalpy": -4.5, "minus_T_times_entropy": 69.7}, "the_same_rise_by_the_structures'_B3LYP-D4_kJ_per_mol": 149.9}, "rates": [{"celsius": 25, "barrier_by_ωB97M-V_kJ_per_mol": 133.7, "log10_of_the_rate_per_second_with_1_mol_per_L_of_etchant": {"ωB97M-V": -10.6, "PBE0-D3(BJ)": -12.3, "r²SCAN-D4": -8.5, "LC-ωPBE-D3(BJ)": -13.9, "ωB97M-V in C-PCM": -8.9}, "log10_of_the_dilute_rate_constant_from_the_separate_reactants_by_ωB97M-V_L_per_mol_s": -10.6}, {"celsius": 80, "barrier_by_ωB97M-V_kJ_per_mol": 145.7, "log10_of_the_rate_per_second_with_1_mol_per_L_of_etchant": {"ωB97M-V": -8.7, "PBE0-D3(BJ)": -10.1, "r²SCAN-D4": -6.9, "LC-ωPBE-D3(BJ)": -11.4, "ωB97M-V in C-PCM": -7.2}}], "net_reaction": {"about": "That bond's reaction with the neutral reagent, between separate molecules in the continuum with no explicit water, each at 1 mol/L but for water, which is pure. Against eight measured equilibria, ωB97M-V's net reactions are 28 kJ/mol (109%) too favourable for the four in which HF replaces a borate's OH, and 6 (47%) off on average for the rest. Against the NBS tables (Wagman et al., J. Phys. Chem. Ref. Data 11, Suppl. 2, 1982), ωB97M-V in SMD hydrates a lone HF 14 kJ/mol (43%) too weakly, and a water 4 kJ/mol (16%) too strongly, which by itself makes the side with HF too high.", "smiles": "F + [GeH3][O][Ge]([GeH3])([GeH3])[GeH3] >> [F][Ge]([GeH3])([GeH3])[O][GeH3] + [GeH4]", "free_energy_at_25_C_kJ_per_mol": {"ωB97M-V": -48.7, "PBE0-D3(BJ)": -32.4, "r²SCAN-D4": -48.0, "LC-ωPBE-D3(BJ)": -41.0, "ωB97M-V in C-PCM": -44.9}, "energy_without_thermal_terms_by_ωB97M-V_kJ_per_mol": -35.2}, "other_saddles_or_held_points": {"about": "These are the structures' own B3LYP-D4 energies, with no thermal terms, above the reactants' complex. None is on the paths above.", "list": [{"between": ["intermediate 1", "a side reaction's product"], "is_a_saddle": true, "energy_kJ_per_mol": 102.2, "changing_bonds_ang": ["Ge–Ge 3.65", "Ge–F 1.85"]}, {"between": ["the reactants' complex", "an adduct"], "is_a_saddle": true, "energy_kJ_per_mol": 103.8, "changing_bonds_ang": ["Ge–O 2.71", "O–H 1.30", "O–H 1.15"]}, {"between": ["intermediate 1", "an intermediate with the bond broken and a new group on the centre"], "is_a_saddle": false, "energy_kJ_per_mol": 132.8, "changing_bonds_ang": ["Ge–O 3.46"]}]}, "starts_in_the_search": 8997, "series": ["Ge–GeH₃, with GeH₃ or OGeH₃ on the centre, in which what changes is the number of OGeH₃ groups on the centre", "Ge(OGeH₃)(GeH₃)₂–GeH₃ with each etchant"], "structures_ang": {"the separate cluster": ["Ge 2.387 -1.507 -0.501", "O 1.353 -0.585 0.665", "Ge -0.249 0.225 0.286", "Ge -0.897 1.212 2.424", "Ge -1.813 -1.510 -0.451", "Ge 0.155 1.908 -1.448", "H 3.630 -1.904 0.311", "H 1.597 -2.738 -0.983", "H 2.737 -0.577 -1.678", "H -2.254 1.930 2.282", "H 0.157 2.238 2.891", "H -1.028 0.118 3.505", "H -3.243 -0.932 -0.512", "H -1.806 -2.697 0.536", "H -1.444 -2.039 -1.852", "H -1.063 2.850 -1.552", "H 0.382 1.256 -2.827", "H 1.399 2.751 -1.096"], "the reactants' complex": ["Ge -1.685 -0.043 -2.414", "O -0.672 0.077 -0.904", "Ge 1.067 -0.524 -0.733", "Ge 0.986 -2.955 -1.002", "Ge 2.399 0.580 -2.465", "Ge 1.741 0.142 1.518", "F -2.476 1.482 2.523", "O -2.184 -0.829 1.292", "O -1.222 2.479 0.430", "O -0.771 1.397 4.455", "H -1.012 0.822 -3.493", "H -1.734 -1.524 -2.824", "H -3.056 0.501 -1.993", "H 2.305 -3.579 -0.500", "H 0.792 -3.351 -2.480", "H -0.182 -3.538 -0.180", "H 3.896 0.315 -2.200", "H 2.154 2.103 -2.448", "H 2.049 0.040 -3.867", "H 1.661 1.669 1.697", "H 3.202 -0.307 1.736", "H 0.858 -0.537 2.584", "H -1.649 -0.563 0.514", "H -2.323 0.022 1.784", "H -0.986 1.664 -0.064", "H -1.702 2.140 1.231", "H -1.431 1.429 3.701", "H -0.027 0.887 4.102"], "held point 1": ["Ge -0.966 2.483 1.222", "O -0.080 1.051 0.493", "Ge -0.455 -0.704 0.783", "Ge 1.389 -1.988 -0.184", "Ge -2.860 -1.161 0.645", "Ge -1.128 -1.284 -3.113", "F -0.145 -0.770 2.603", "O 2.658 1.402 0.817", "O 0.690 1.753 -2.123", "O 2.409 0.162 3.321", "H -1.079 3.498 0.079", "H -0.085 2.985 2.375", "H -2.328 1.964 1.704", "H 2.450 -2.205 0.913", "H 1.994 -1.197 -1.353", "H 0.850 -3.343 -0.669", "H -3.446 -1.091 2.070", "H -3.055 -2.572 0.068", "H -3.532 -0.111 -0.252", "H -2.308 -1.164 -4.197", "H -0.432 -2.535 -3.840", "H -0.195 -0.211 -3.879", "H 1.693 1.304 0.641", "H 3.083 0.823 0.166", "H 0.358 1.048 -2.709", "H 0.404 1.471 -1.228", "H 1.519 -0.212 3.183", "H 2.599 0.603 2.463"], "intermediate 1": ["Ge -0.813 2.504 1.990", "O -0.048 1.027 1.222", "Ge -0.734 -0.656 1.202", "Ge 1.089 -2.192 0.638", "Ge -3.032 -0.613 0.341", "Ge -0.835 -1.256 -2.817", "F -0.967 -0.923 2.995", "O 2.740 1.050 1.521", "O 0.609 1.532 -1.465", "O 3.257 0.896 -1.270", "H -2.323 2.235 2.076", "H -0.462 3.656 1.040", "H -0.164 2.661 3.373", "H 1.875 -1.674 -0.573", "H 0.481 -3.571 0.335", "H 2.002 -2.285 1.874", "H -3.291 -1.873 -0.497", "H -3.220 0.653 -0.510", "H -3.991 -0.583 1.547", "H 0.037 -1.751 -4.071", "H -2.239 -1.408 -3.576", "H -0.906 -2.707 -2.146", "H 1.759 1.031 1.466", "H 3.021 0.986 0.583", "H 0.144 0.755 -1.875", "H 0.381 1.446 -0.512", "H 2.299 1.109 -1.420", "H 3.330 -0.049 -1.471"], "saddle 1": ["Ge 2.615 -1.462 0.521", "O 1.183 -0.341 0.481", "Ge 0.322 0.103 -1.074", "Ge 1.794 0.802 -2.891", "Ge -2.119 -0.008 -1.146", "Ge -1.683 2.411 2.063", "F 0.443 -1.834 -1.600", "O -0.575 -1.308 2.310", "O 0.206 2.050 -0.376", "O -1.001 -3.224 0.236", "H 3.435 -0.972 1.727", "H 3.388 -1.300 -0.798", "H 2.121 -2.901 0.733", "H 2.323 -0.390 -3.713", "H 1.018 1.747 -3.833", "H 2.993 1.580 -2.309", "H -2.711 -0.337 0.235", "H -2.679 1.354 -1.607", "H -2.562 -1.089 -2.152", "H -1.224 3.319 3.266", "H -2.079 1.103 2.853", "H -3.118 3.003 1.798", "H -1.237 -0.620 2.489", "H 0.059 -0.876 1.683", "H 1.074 2.361 -0.068", "H -0.557 2.208 0.631", "H -0.472 -2.770 -0.458", "H -0.956 -2.610 0.999"], "the products' complex": ["Ge 1.498 -2.144 0.230", "O 0.236 -0.863 0.135", "Ge 0.544 0.993 0.526", "Ge 2.272 1.503 -1.125", "Ge -1.773 1.739 0.367", "Ge -0.892 -0.493 -3.164", "F 0.907 2.923 1.205", "O -0.893 -0.773 3.571", "O 1.146 0.538 2.220", "O -1.995 -1.854 1.195", "H 1.304 -2.919 1.549", "H 2.887 -1.479 0.186", "H 1.290 -3.073 -0.982", "H 1.843 2.737 -1.948", "H 3.601 1.854 -0.419", "H 2.545 0.347 -2.112", "H -2.285 2.130 1.772", "H -1.849 2.997 -0.525", "H -2.743 0.690 -0.219", "H -1.951 -1.221 -2.321", "H 0.403 -1.318 -3.198", "H -1.421 -0.324 -4.603", "H -0.148 -0.293 3.139", "H -1.369 -1.179 2.815", "H 1.381 1.373 2.655", "H -0.611 0.894 -2.564", "H -2.736 -1.315 0.878", "H -1.191 -1.469 0.738"]}, "run_times": ["search by a learned potential (OrbMol-v2) plus a model of solvation (28 atoms): 922 s on 32 vCPUs (AMD EPYC).", "convergence of saddles, with the descents to their ends, by B3LYP-D4 in C-PCM water, in PySCF, 7 runs (28 atoms): 195 to 2,675 s each on 16 vCPUs (AMD EPYC, Intel Xeon).", "relaxation of the lowest candidates by B3LYP-D4 in C-PCM water, in PySCF, 3 runs (28 atoms): 771 to 1,085 s each on 16 vCPUs (AMD EPYC, Intel Xeon).", "vibrations by B3LYP-D4 in C-PCM water, in PySCF, 5 runs (28 atoms): 1,043 to 1,444 s each on 32 vCPUs (AMD EPYC, Intel Xeon).", "def2-TZVPD single points in PySCF, in four functionals in SMD water, and in ωB97M-V also in C-PCM and a vacuum, 7 runs (28 atoms): 796 to 1,026 s each on 8 vCPUs (AMD EPYC, Intel Xeon).", "search by a learned potential (OrbMol-v2) plus a model of solvation, 3 runs (10 to 18 atoms): 121 to 183 s each on 16 vCPUs (AMD EPYC, Intel Xeon).", "relaxation of the lowest candidates by B3LYP-D4 in C-PCM water, in PySCF, 2 runs (15 to 18 atoms): 295 to 352 s each on 8 vCPUs (AMD EPYC).", "vibrations by B3LYP-D4 in C-PCM water, in PySCF, 2 runs (15 to 18 atoms): 294 to 537 s each on 16 vCPUs (AMD EPYC, Intel Xeon).", "relaxation of the lowest candidates by B3LYP-D4 in C-PCM water, in PySCF, 3 runs (2 to 10 atoms): 12 to 149 s each on 4 vCPUs (AMD EPYC, Intel Xeon).", "vibrations by B3LYP-D4 in C-PCM water, in PySCF, 3 runs (2 to 10 atoms): 7 to 75 s each on 4 vCPUs (AMD EPYC, Intel Xeon).", "search by a learned potential (OrbMol-v2) plus a model of solvation, 2 runs (2 to 5 atoms): 11 to 15 s each on 4 vCPUs (AMD EPYC).", "def2-TZVPD single points in PySCF, in four functionals in SMD water, and in ωB97M-V also in C-PCM and a vacuum, 5 runs (2 to 18 atoms): 11 to 610 s each on 4 vCPUs (AMD EPYC, Intel Xeon)."]}